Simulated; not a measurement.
{"material": "amorphous SiO₂/largely crystalline HfO₂ with an oxide layer of 75% Sc and 25% In", "family": "dipole layers between amorphous silica and largely crystalline hafnia", "design": {"dopant": "Sc", "codopant": "In", "share": 25}, "added_cations_1e14_per_cm2": {"In": 1.81, "Sc": 5.44}, "method": "Learned potentials made this structure. NEP89 quenched the two films, and PET-MAD relaxed them, and then, with every mass set to 25 u, melted the middle of the stack at 5000 K, held it at 3200 K for 4.5 ps, cooled it to 1400 K in 9 ps and then to 100 K, and relaxed it. r²SCAN at 500 eV (PAW, Γ point, dipole correction) then relaxed it for up to 12 steps, towards 0.12 eV/Å. Atoms tagged 0 stayed where the potentials put them, and those tagged 2 moved as one body. The undoped stacks' and crystalline oxides' values were calculated beforehand in the DFT code, with the same PAW files. A threshold shift is the vacuum step of a blank, which is the same stack with a layer of HfO₂, less this stack's.", "check_against_measurements": "This method missed its check: for six elements, differences between mean shifts were 0.32 V off, where 0.25 was allowed and predicting no change gives 0.44. That supports a large change's direction, and not its size. The other quantities are unchecked. No measured shift was compared for In. Measured with Sc alone, in other stacks: −0.05 V for a whole film of its oxide, with fixed charge taken out (Adachi et al., ECS Transactions 11(4), 157, 2007).", "limits": "There is no silicon channel, gate metal or fixed charge, and the layer was put at the interface by hand. The potentials have no explicit long-range electrostatics. PET-MAD's energies favour large dipoles more than r²SCAN's do, so it probably exaggerates differences between layers. The slab's free faces can set its gap. The melt's height is fixed by an assumed volume for each oxide, which the added thickness mostly repeats.", "note": "This is one small glass. Its step scatters from glass to glass by 0.6 to 1.2 V, depending on the layer, so only the mean of many is a prediction. A state's shares are as the DFT code divides it among the atoms, and another division would give other shares.", "zero_of_the_shifts": "The blank only adds HfO₂ to HfO₂, which should shift nothing, yet its vacuum step lies 0.26 ± 0.05 V from that of the stack with no layer, for an unknown cause. So the zero of these shifts is unsure by about that much, and those from the blank were mostly more negative than the measured ones. This layer's mean shift is negative from the blank and positive from the stack with no layer, so the calculation doesn't show which way it moves a threshold.", "threshold_shift_of_all_cells_V": {"mean": -0.006, "standard_error": 0.071, "cells": 124, "mean_from_the_stack_with_no_layer": 0.261}, "r2SCAN": {"vacuum_step_hafnia_less_silica_eV": -0.428, "slab_gap_eV": 3.601, "highest_filled_state_shares": {"Si": 0.0, "O": 0.95, "Hf": 0.04, "Sc": 0.0, "In": 0.0}, "lowest_empty_state_shares": {"Si": 0.05, "O": 0.56, "Hf": 0.01, "Sc": 0.08, "In": 0.3}, "threshold_shift_V": -1.489, "largest_force_left_eV_per_angstrom": 0.157, "dopants": {"In": {"effective_coordination_number": 4.32, "oxygen_bond_angstrom": 2.082, "share_of_its_oxygens_on_Si": 0.44, "share_of_its_oxygens_on_Hf": 0.33}, "Sc": {"effective_coordination_number": 4.57, "oxygen_bond_angstrom": 2.079, "share_of_its_oxygens_on_Si": 0.41, "share_of_its_oxygens_on_Hf": 0.55}}, "Si_O_Si_bridges": 42, "oxygens_on_one_Si": 12, "O_O_bonds": 0}, "structure_from_the_learned_potentials": {"cell_angstrom": [10.5, 10.5, 29.0], "elements": "Si Si O O Si O Si O O O O O Si O O O Si O O O O Si O O Si O O O O O Si O O O O O O Si O O Si O O O Si O O O O O O Si O Si O O O Si O Si Si O Si Si Si Si Si O Si O Si O O O O Hf O Hf O O Hf O O Hf Hf Hf O Hf Hf O Hf O O O O O O O O Hf Hf O O O Hf Hf O Hf O O O O O Hf O O Hf Hf O O O Hf O O O O O Hf O O O Hf Hf O O O O Hf Hf Hf O O O O Sc O O O O O Sc O Sc O In O O O Sc Sc In Sc O O", "tags": "11101100101010010100111100111001100011101110011100100000011110100000011022212222111112112111122221212221221222112112221111211121112221221121212111111111111111111111", "positions_angstrom": [[2.369, 7.709, 11.631], [0.234, 5.75, 10.739], [9.836, 7.029, 10.177], [8.092, 8.083, 7.875], [0.254, 3.02, 9.16], [0.046, 8.138, 15.252], [3.524, 4.917, 7.9], [3.116, 3.634, 6.956], [2.325, 8.784, 10.429], [4.098, 6.416, 5.408], [4.221, 3.367, 11.674], [0.769, 2.7, 5.979], [4.214, 8.349, 16.0], [2.774, 8.664, 6.378], [2.64, 6.227, 7.541], [7.673, 1.557, 9.813], [5.498, 5.743, 6.04], [0.498, 4.558, 9.659], [1.29, 6.825, 5.452], [4.812, 10.078, 5.972], [4.876, 9.297, 10.499], [4.756, 3.534, 10.124], [1.694, 6.301, 11.205], [3.13, 0.709, 10.91], [6.309, 0.128, 6.166], [5.06, 5.32, 7.547], [6.217, 8.571, 12.572], [3.937, 7.24, 11.904], [3.56, 4.399, 9.429], [6.863, 2.955, 7.61], [2.055, 2.389, 6.935], [5.162, 2.127, 9.406], [7.235, 3.016, 18.473], [10.346, 6.828, 7.794], [1.585, 2.335, 8.493], [8.13, 5.674, 8.888], [2.658, 8.504, 15.471], [8.701, 1.873, 11.028], [8.804, 0.684, 12.097], [6.619, 6.899, 5.984], [1.349, 8.71, 14.539], [1.054, 10.342, 14.295], [6.054, 7.044, 10.22], [3.594, 10.123, 8.407], [2.75, 7.057, 6.147], [8.24, 3.225, 11.808], [6.11, 4.393, 10.076], [10.177, 2.134, 10.371], [6.418, 1.572, 5.407], [9.166, 7.465, 5.552], [0.609, 2.291, 14.177], [3.431, 10.082, 6.801], [10.021, 4.987, 6.042], [7.791, 7.989, 6.267], [2.642, 0.963, 6.437], [6.151, 4.342, 5.433], [6.517, 0.387, 7.751], [5.371, 8.008, 11.356], [5.665, 5.533, 13.078], [3.46, 9.913, 10.012], [8.553, 4.705, 12.386], [9.66, 3.036, 7.962], [6.993, 5.722, 10.112], [9.029, 7.041, 8.714], [10.364, 6.546, 6.182], [6.956, 3.012, 5.976], [6.589, 1.735, 8.637], [8.534, 3.008, 5.58], [9.867, 3.431, 6.387], [9.424, 6.727, 17.33], [1.659, 1.3, 14.886], [7.341, 9.453, 5.714], [6.081, 7.348, 23.587], [8.473, 9.097, 21.58], [3.273, 0.347, 23.534], [3.226, 2.294, 19.401], [5.752, 2.098, 21.776], [9.89, 0.344, 22.065], [6.08, 0.348, 23.587], [3.224, 9.098, 21.577], [7.891, 2.437, 16.499], [6.304, 1.156, 16.499], [4.662, 3.856, 19.95], [5.583, 4.224, 18.214], [8.799, 5.165, 18.445], [7.225, 9.097, 23.164], [9.557, 7.448, 19.825], [8.508, 1.966, 19.552], [4.639, 7.347, 22.06], [7.783, 5.784, 11.504], [8.427, 9.207, 19.407], [5.194, 9.388, 15.302], [1.282, 5.053, 14.846], [5.752, 5.597, 21.775], [3.223, 2.098, 21.578], [0.831, 0.344, 23.59], [3.223, 5.6, 21.578], [6.306, 3.88, 16.105], [8.521, 3.848, 23.539], [2.885, 5.686, 19.466], [1.976, 5.594, 23.165], [6.08, 3.848, 23.589], [0.501, 9.096, 21.777], [7.344, 7.188, 15.262], [7.226, 5.596, 23.165], [1.976, 2.095, 23.165], [1.703, 8.186, 13.026], [7.225, 2.096, 23.165], [0.831, 3.845, 23.593], [3.272, 3.847, 23.533], [7.275, 8.858, 17.745], [10.134, 5.053, 12.09], [8.473, 2.098, 21.581], [3.283, 8.934, 19.46], [9.732, 0.268, 19.915], [3.273, 7.348, 23.536], [9.889, 7.345, 22.065], [4.64, 3.848, 22.061], [4.234, 2.567, 17.574], [1.5, 1.261, 16.478], [1.734, 1.043, 19.397], [0.526, 7.604, 18.355], [0.501, 5.595, 21.778], [1.813, 7.398, 19.903], [4.095, 4.196, 14.744], [9.136, 4.131, 16.739], [0.5, 2.096, 21.78], [0.558, 0.427, 18.031], [9.764, 9.278, 17.799], [4.373, 0.213, 19.674], [0.833, 7.345, 23.59], [1.978, 9.094, 23.164], [9.889, 3.845, 22.066], [1.6, 6.047, 17.76], [8.522, 7.348, 23.54], [8.522, 0.346, 23.538], [4.316, 8.807, 17.585], [6.277, 5.613, 14.903], [4.64, 0.349, 22.062], [8.666, 8.294, 16.165], [5.751, 9.098, 21.774], [4.054, 5.414, 17.788], [8.473, 5.599, 21.58], [9.301, 1.529, 17.678], [5.845, 10.299, 17.942], [3.19, 1.503, 14.429], [8.684, 2.306, 14.744], [7.162, 0.344, 19.431], [5.714, 1.259, 13.712], [8.323, 4.87, 13.973], [6.516, 9.908, 13.997], [9.485, 3.781, 19.823], [3.889, 4.992, 12.948], [8.382, 9.916, 14.87], [2.796, 5.404, 16.117], [4.548, 6.782, 15.577], [4.357, 7.315, 19.939], [6.949, 5.645, 18.448], [4.822, 2.319, 15.571], [9.541, 0.781, 13.887], [4.132, 1.381, 12.489], [10.116, 4.075, 14.903], [1.736, 9.227, 18.114], [2.083, 3.868, 19.472]]}, "structure_after_r2SCAN": {"cell_angstrom": [10.5, 10.5, 29.0], "elements": "Si Si O O Si O Si O O O O O Si O O O Si O O O O Si O O Si O O O O O Si O O O O O O Si O O Si O O O Si O O O O O O Si O Si O O O Si O Si Si O Si Si Si Si Si O Si O Si O O O O Hf O Hf O O Hf O O Hf Hf Hf O Hf Hf O Hf O O O O O O O O Hf Hf O O O Hf Hf O Hf O O O O O Hf O O Hf Hf O O O Hf O O O O O Hf O O O Hf Hf O O O O Hf Hf Hf O O O O Sc O O O O O Sc O Sc O In O O O Sc Sc In Sc O O", "tags": "11101100101010010100111100111001100011101110011100100000011110100000011022212222111112112111122221212221221222112112221111211121112221221121212111111111111111111111", "positions_angstrom": [[2.476, 7.682, 11.529], [0.31, 5.76, 10.671], [9.867, 7.027, 10.162], [8.092, 8.083, 7.875], [0.263, 3.018, 9.148], [0.664, 7.972, 15.314], [3.524, 4.917, 7.9], [3.116, 3.634, 6.956], [2.386, 8.715, 10.294], [4.098, 6.416, 5.408], [4.243, 3.255, 11.632], [0.769, 2.7, 5.979], [4.758, 8.339, 15.66], [2.774, 8.664, 6.378], [2.64, 6.227, 7.541], [7.686, 1.508, 9.788], [5.498, 5.743, 6.04], [0.524, 4.564, 9.588], [1.29, 6.825, 5.452], [4.812, 10.078, 5.972], [4.945, 9.351, 10.457], [4.763, 3.519, 10.112], [1.775, 6.29, 11.102], [3.125, 0.639, 10.932], [6.309, 0.128, 6.166], [5.06, 5.32, 7.547], [6.486, 8.557, 12.336], [4.043, 7.326, 11.833], [3.57, 4.394, 9.425], [6.863, 2.955, 7.61], [2.055, 2.389, 6.935], [5.164, 2.104, 9.392], [7.87, 2.9, 18.125], [10.346, 6.828, 7.794], [1.585, 2.335, 8.493], [8.13, 5.674, 8.888], [3.258, 8.53, 15.021], [8.729, 1.813, 10.987], [8.879, 0.604, 12.031], [6.619, 6.899, 5.984], [1.783, 8.679, 14.424], [1.434, 10.315, 14.332], [6.078, 7.024, 10.119], [3.594, 10.123, 8.407], [2.75, 7.057, 6.147], [8.274, 3.188, 11.71], [6.125, 4.361, 10.056], [10.211, 2.112, 10.355], [6.418, 1.572, 5.407], [9.166, 7.465, 5.552], [1.218, 2.286, 14.048], [3.431, 10.082, 6.801], [10.021, 4.987, 6.042], [7.791, 7.989, 6.267], [2.642, 0.963, 6.437], [6.151, 4.342, 5.433], [6.517, 0.387, 7.751], [5.464, 8.024, 11.259], [5.684, 5.482, 12.943], [3.484, 9.888, 9.99], [8.653, 4.645, 12.28], [9.66, 3.036, 7.962], [6.998, 5.696, 10.099], [9.029, 7.041, 8.714], [10.364, 6.546, 6.182], [6.956, 3.012, 5.976], [6.589, 1.735, 8.637], [8.534, 3.008, 5.58], [9.867, 3.431, 6.387], [9.769, 6.583, 16.888], [2.188, 1.255, 14.811], [7.341, 9.453, 5.714], [6.716, 7.105, 23.171], [9.108, 8.854, 21.164], [3.908, 0.104, 23.118], [3.814, 2.014, 19.03], [6.387, 1.855, 21.36], [10.525, 0.101, 21.649], [6.715, 0.105, 23.171], [3.859, 8.856, 21.161], [8.527, 2.427, 16.161], [7.042, 1.035, 16.071], [5.283, 3.515, 19.581], [6.167, 4.041, 17.893], [9.35, 5.149, 18.29], [7.86, 8.854, 22.748], [10.07, 7.09, 19.312], [9.153, 1.812, 19.142], [5.274, 7.105, 21.644], [7.851, 5.748, 11.457], [8.944, 9.022, 19.033], [5.793, 9.353, 14.998], [2.061, 5.029, 14.173], [6.387, 5.354, 21.359], [3.858, 1.856, 21.162], [1.466, 0.101, 23.174], [3.858, 5.358, 21.162], [6.834, 3.772, 15.836], [9.156, 3.605, 23.123], [3.355, 5.512, 19.12], [2.612, 5.352, 22.749], [6.715, 3.606, 23.173], [1.136, 8.853, 21.361], [7.7, 7.152, 14.876], [7.861, 5.354, 22.749], [2.611, 1.852, 22.749], [1.761, 8.234, 12.862], [7.86, 1.853, 22.749], [1.466, 3.602, 23.177], [3.907, 3.604, 23.117], [7.731, 8.699, 17.422], [10.242, 4.996, 12.013], [9.108, 1.856, 21.165], [3.752, 8.817, 19.037], [10.355, 0.081, 19.525], [3.908, 7.105, 23.12], [10.524, 7.102, 21.649], [5.275, 3.605, 21.645], [4.961, 2.162, 17.301], [2.134, 1.32, 16.406], [2.507, 0.48, 19.114], [1.011, 7.408, 17.722], [1.136, 5.352, 21.362], [2.276, 7.24, 19.348], [4.533, 3.933, 14.687], [9.82, 4.07, 16.411], [1.135, 1.853, 21.364], [1.137, 0.196, 17.753], [10.229, 9.15, 17.468], [5.062, -0.007, 19.353], [1.468, 7.102, 23.174], [2.612, 8.851, 22.748], [10.524, 3.602, 21.65], [1.988, 5.72, 17.327], [9.157, 7.105, 23.124], [9.157, 0.103, 23.122], [4.825, 8.814, 17.235], [6.615, 5.533, 14.619], [5.275, 0.106, 21.646], [9.008, 8.18, 15.856], [6.386, 8.855, 21.358], [4.553, 5.148, 17.511], [9.108, 5.356, 21.164], [9.921, 1.39, 17.274], [6.372, 10.299, 17.613], [3.702, 1.265, 14.282], [9.29, 2.35, 14.356], [7.798, 0.201, 19.039], [6.16, 1.219, 13.353], [8.508, 4.799, 13.862], [7.079, 9.926, 13.633], [10.136, 3.587, 19.451], [3.882, 4.763, 13.004], [8.972, 9.807, 14.533], [3.312, 5.272, 15.838], [4.991, 6.728, 15.411], [4.814, 7.13, 19.514], [7.474, 5.489, 18.249], [5.432, 2.121, 15.282], [10.064, 0.724, 13.626], [4.459, 1.217, 12.295], [10.657, 4.074, 14.571], [2.244, 9.007, 17.538], [2.687, 3.593, 19.08]]}, "run_times": ["melt and quench of 2 cells with the learned potential PET-MAD, 64 runs (164 atoms): 2,433 to 5,319 s each on 4 vCPUs (AMD EPYC, Intel Xeon).", "r²SCAN relaxation, 126 runs (164 atoms): 102 to 1,076 s each on 16 vCPUs (AMD EPYC, Intel Xeon).", "HSE06 single point, 4 runs (164 atoms): 652 to 1,494 s each on 16 vCPUs (AMD EPYC, Intel Xeon)."]}